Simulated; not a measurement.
{"formula": "MgZr2Ni9", "space_group": "P4/mmm", "property": "plasma frequency and Fermi velocity", "method": {"name": "r²SCAN", "program": "The DFT code and BoltzTraP2 26.3.1", "known_error": "In our tests on 28 metals, its plasma frequencies missed the measured ones by 13% in the median and were mostly too high, most of all in the magnets Fe and FeSn, at 1.7 and 2.6 times the measured."}, "notes": ["BoltzTraP2 interpolated the bands from 355 irreducible k-points. The sums over the Fermi surface are at 300 K, without spin–orbit coupling. The plasma frequency is Drude's, unscreened. All electrons are taken to have one mean free path λ, which isn't calculated. Correlations that make electrons heavier are left out.", "These are the figures of the magnetic order that is given, and can change much with that order.", "The remaining notes are on the crystal's structure and ground state.", "r²SCAN can give a metal moments that are too large, or that the real one lacks, and can choose the wrong order."], "caution": "The crystal's structure or ground state is in some doubt; see the notes after the results.", "values": {"plasma_frequency_eV": 2.93, "rms_fermi_velocity_1e5_m_per_s": 3.31, "resistivity_times_mean_free_path_1e-16_ohm_m2": 24.1, "lowest_plasma_frequency_eV": 2.42, "highest_plasma_frequency_eV": 3.16, "resistivity_times_mean_free_path_along_best_axis_1e-16_ohm_m2": 20.6, "resistivity_times_mean_free_path_along_worst_axis_1e-16_ohm_m2": 36.8, "spin_polarisation_of_current_percent": 7}, "structure": {"cell": {"a": 3.693, "c": 10.951}, "sites": [["Mg", "1a", 0, 0, 0], ["Zr", "2g", 0, 0, 0.3273], ["Ni", "1c", 0.5, 0.5, 0], ["Ni", "2e", 0, 0.5, 0.5], ["Ni", "2h", 0.5, 0.5, 0.3314], ["Ni", "4i", 0, 0.5, 0.1598]], "relaxed_in": "r²SCAN", "starting_structure": "a calculated one from the Alexandria database"}, "ground_state": {"method": "r²SCAN", "program": "dft", "energy_above_hull_meV_per_atom": 50, "magnetic_order": "ferromagnetic", "kind_of_order_is_decided_in_this_method": false}, "notes_on_the_results": {"notes": ["The plasma frequency is 3.16 eV in the ab plane and 2.42 along c, with a root mean square of 2.93.", "The resistivity times λ is 20.6 × 10⁻¹⁶ Ω m² in the ab plane and 36.8 along c, with a harmonic mean of 24.1.", "The mean plasma frequency is 2.14 eV for the majority spin and 2.00 eV for the minority spin, which add in squares. In these sums the two spins have 0.06 and 0.31 states per eV and atom, with root-mean-square velocities of 5.91 and 2.48 × 10⁵ m/s. With one relaxation time, the current's spin polarisation is 7%, in favour of the majority spin.", "The remaining notes are on the crystal's structure and ground state.", "The magnetic order is undecided, since the lowest states are too close to rank with confidence."]}, "run_times": {"this_property": ["r²SCAN single point with band energies, 5 runs (12 atoms, 784 k-points, spin-polarised): from 14 s (bands at 140 k-points) to 71 s (bands at 320 k-points) on 16 vCPUs, summing to 3.5 min.", "BoltzTraP2, band interpolation and Boltzmann transport, 3 runs (12 atoms): from 10 s (20 bands, 60 irreducible k-points) to 12 s (20 bands, 140 irreducible k-points) on 4 vCPUs (AMD EPYC), summing to 32 s.", "Together these used 59 vCPU-minutes."]}}